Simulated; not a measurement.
{"formula": "BaAl2Si2", "space_group": "I4/mmm", "property": "electric field gradients and quadrupole couplings", "method": {"name": "r²SCAN", "program": "dft", "known_error": "In our tests on 74 crystals, 83 quadrupole couplings of various elements lay typically 10% from the measured ones, and within 25% four times in five, though small ones can be far off."}, "notes": ["The gradients are for atoms at rest. Vzz is the tensor's principal value of largest size. A coupling is the size of eQVzz/h, for the isotope's tabulated quadrupole moment Q (Stone, IAEA, INDC(NDS)-0833, 2021).", "The remaining notes are on the crystal's structure and ground state.", "A real form can lie above another if it is made at high pressure or temperature. DFT can also misrank two forms, as r²SCAN puts rutile above anatase, and hcp Co above bcc."], "caution": "Some of these results are doubtful; see the notes after them.", "values": {"sites": {"Ba": {"Vzz_1e21_V_per_m2": -0.96, "asymmetry": 0.0, "isotope": "137Ba", "quadrupole_coupling_size_MHz": 5.51, "highest_NQR_line_MHz": 2.75}, "Al": {"Vzz_1e21_V_per_m2": 0.03}, "Si": {"Vzz_1e21_V_per_m2": 0.2, "asymmetry": 0.0}}}, "structure": {"cell": {"a": 4.15, "c": 13.359}, "sites": [["Ba", "2a", 0, 0, 0], ["Al", "4d", 0, 0.5, 0.25], ["Si", "4e", 0, 0, 0.3596]], "relaxed_in": "r²SCAN", "starting_structure": "a calculated one from the Materials Project"}, "ground_state": {"method": "r²SCAN", "program": "dft", "energy_above_hull_meV_per_atom": 12, "magnetic_order": "none"}, "notes_on_the_results": {"notes": ["By Löwdin's projections, Al's p orbital along the axis of Vzz holds 0.68 electrons, and the two across it 0.63 each on average. These counts move charge from anions to cations, so they compare only between sites with like neighbours, and to about 0.03 electron. In our tests an imbalance of under 0.2 electron followed the gradient poorly.", "At Ba and Si, a coarser mesh of k-points may change the gradient by up to a quarter, or by 0.04 × 10²¹ V/m² where it is small.", "At Al the asymmetry comes out as 0.00, with Vzz along c, and 27Al's coupling and highest NQR line as 0.105 and 0.032 MHz. Only Vzz is given as a value, and it shows only that the gradient is near zero, since in a metal so small a one may be mostly the k-mesh's noise.", "The remaining notes are on the crystal's structure and ground state.", "The crystal lies 12 meV per atom above another structure of this formula, a measured one (COD 4308097) in space group Pnma."]}, "run_times": {"this_property": ["r²SCAN single point with electric field gradients, 2 runs (5 atoms): 10 s (1,728 k-points) and 15 s (3,456 k-points) on 4 vCPUs (AMD EPYC).", "r²SCAN single point (5 atoms, 800 k-points): 8 s on 4 vCPUs (AMD EPYC).", "Together these used 2.2 vCPU-minutes."]}}